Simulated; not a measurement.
{"formula": "Rb3Li2PbCl9", "space_group": "P-3m1", "property": "refractive index and optical absorption", "method": {"name": "r²SCAN+rVV10 by independent particles, moved to HSE06's gap, without excitons, local fields, phonons or spin–orbit coupling", "program": "dft", "known_error": "In our tests on 54 crystals with direct gaps over 1.2 eV, it missed the refractive index measured below the gap by 3% on average, while Abbe numbers were about a quarter too high, and absorption near the edge was often only half the measured."}, "notes": ["The onsets share the error of HSE06's gap. In our tests on 150 semiconductors to which it gave 1 to 4 eV, HSE06 missed the measured gap by 0.3 eV on average, and was up to about 1 eV too narrow in ionic ones."], "caution": "Some of these results are doubtful; see the notes after them.", "structure": {"cell": {"a": 7.185, "c": 8.918}, "sites": [["Rb", "1a", 0, 0, 0], ["Rb", "2d", "1/3", "2/3", 0.3029], ["Li", "2d", "1/3", "2/3", 0.8927], ["Pb", "1b", 0, 0, 0.5], ["Cl", "3e", 0.5, 0, 0], ["Cl", "6i", 0.1665, 0.8335, 0.6634]], "relaxed_in": "r²SCAN+rVV10", "starting_structure": "a calculated one from the Alexandria database"}, "values": {"refractive_index_at_long_wavelengths": 1.82, "electronic_permittivity": 3.3, "refractive_index_at_589_nm": 2.02, "refractive_index_at_589_nm_by_polarisation": {"across c": 1.91, "along c": 2.21}, "birefringence_at_long_wavelengths": 0.05, "birefringence_at_589_nm": 0.295, "abbe_number": null, "onset_of_direct_absorption_at_1_per_μm_eV": 2.14, "onset_above_band_gap_eV": 0.66, "onset_of_direct_absorption_at_10_per_μm_eV": 2.76, "direct_absorption_at_589_nm_per_μm": 0.31, "efficiency_of_an_ideal_solar_cell_0.5_μm_thick_by_direct_absorption_percent": 13.8}, "ground_state": {"method": "r²SCAN+rVV10", "program": "dft", "energy_above_hull_meV_per_atom": 32, "magnetic_order": "none"}, "notes_on_the_results": {"notes": ["Every transition is moved up by 0.77 eV, which makes the least direct gap 1.50 eV, as in HSE06. That is also its band gap, to within 0.02 eV.", "The transition across r²SCAN+rVV10's least direct gap, at Γ, is forbidden or nearly so: its Kane energy 2|p|²/m is under 0.01 eV. The first transition at that point whose mean Kane energy is 1 eV or more lies 1.42 eV higher.", "Direct absorption that is under 1 per μm, but can still matter in a thick piece, begins at the least direct gap of 1.50 eV.", "Some polarisation reaches 1 per μm at 2.12 eV, and at 2.26 eV all of them do, a spread of 0.14 eV. By axis, it is first reached at 2.26 eV across c and 2.12 eV along c.", "Up to 9 eV, the mean ε₂, smoothed by 0.1 eV, has peaks of 1.7 at 2.9 eV and 3.7 at 5.8 eV.", "Light of 589 nm lies above the direct gap, so the index there is the real part of a complex one, which we haven't tested and which can change fast with the wavelength. The mean index rises by 0.0899 from 656 to 486 nm, for an Abbe number of 11.4, which doesn't count, since the crystal absorbs at or near those wavelengths.", "Sunlight (AM1.5G) offers 29.5 mA/cm² above the band gap of 1.48 eV, of which a film 500 nm thick on a mirror, with no reflection at its front, absorbs 12.9. With only the radiative loss of a perfect absorber with that gap, a film's efficiency would be 13.8%. That is as uncertain as the absorption near the edge.", "The shift exceeds the gap that it corrects, so the strength of the absorption near the edge is uncertain. If p, d or f levels of Pb form a band edge, spin–orbit coupling mixes them, which can brighten a weak or forbidden transition, though not one that parity forbids, and can shrink the spread between polarisations.", "The remaining notes are on the crystal's structure and ground state.", "At its size, the gap in r²SCAN+rVV10 is typically 20 to 40% too narrow, by our tests, and can be under half the real one."]}, "run_times": {"this_property": ["HSE06 single point with band energies (15 atoms, 36 k-points, bands at 3 k-points): 85 s on 16 vCPUs (Intel Xeon).", "r²SCAN+rVV10 single point with independent-particle optics (15 atoms, 100 k-points, 127 bands, k·p interpolation between the k-points): 91 s on 4 vCPUs (Intel Xeon).", "r²SCAN+rVV10 single point with independent-particle optics (15 atoms, 100 k-points, 1 k-point for the optics, 24 empty bands): 44 s on 4 vCPUs (Intel Xeon).", "Together these used 32 vCPU-minutes."]}}